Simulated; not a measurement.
{"what": "The passage of one Al atom through monolayer 1T-TiS₂ with no defect.", "series": ["Metals through monolayer 1T-TiS₂ with no defect (the metal changes)", "Al through openings in monolayer 1T-TiS₂ (the opening changes)", "Al through sheets with no defect (the sheet changes)"], "method": "Plane-wave PAW DFT in our DFT code, with a smooth cutoff about 360 eV, Gaussian smearing of 0.05 eV, a dipole correction and a search for lower electronic states at each minimum and top. Structures, and every value that names no other method, are from r²SCAN+rVV10 on a shifted 2×2 k-mesh, at its own lattice constant. The values of HSE06+rVV10, rev-vdW-DF2, RPBE are single points at those structures, and not their own minima or saddles. HSE06's rVV10 has our DFT code's own fitted damping. RPBE has no dispersion. Each value under energies includes the change that r²SCAN+rVV10 gave on a shifted 4×4 k-mesh. The periodic cell is neutral, with one guest, and the sheet free-standing, with no substrate, metal film or field. Energies are static, with no zero-point or thermal terms, and with collinear spin and no spin–orbit coupling.", "search": "The learned potential PET-MAD-S 1.6 proposed the structures: it dropped the atom on up to ten spots of each face (or of one, where they're alike) and put it at 16 random places in the sheet, all within 2.3 Å of the cell's middle, and relaxed 13 ways through, of which 2 had their minima relaxed in DFT. The minima and tops given here were then relaxed in r²SCAN+rVV10, with every atom free and the cell fixed, the tops by a climbing elastic band. The atom was also dropped on any of the usual sites that those lacked in r²SCAN+rVV10 itself. The path is the lowest over all those hops, which may be joined through copies by symmetry. Hops that looked far lower than the highest weren't climbed. No path was tried on which the atom stays behind in place of one of the sheet's, so a lower route may exist. The landings and the path were chosen on the coarser k-mesh. In choosing the deepest minimum, two more within 0.15 eV of the lowest were also compared on the finer one.", "lab_check": "The barriers are unchecked, as we found no measured one for a metal's passage through a known opening. Against related measurements, mostly on supported sheets or bulk crystals, r²SCAN+rVV10 missed two of our marks. Taking a top under the free atom's energy plus 0.3 eV as passable, it gave 4 of 5 reported outcomes (3 of them inferred with DFT's help), but not the only one that was blocked, Au at bilayer silica. For K on graphene it gave a binding 46% (0.46 eV) stronger, and a height just over 7% lower, than those on graphite, against marks of 25% and 7%. It met our marks on 6 bond lengths in graphene's holes (1.2% off on average; 4 are EXAFS fits of N-doped carbon powders) and on adatoms' sites and magnetism (5 of 6 right, but not Co's site).", "known_errors": "The search can miss a lower path or minimum. A second one, with other random starts and twice the effort, moved 5 of 58 random cases' barriers by over 0.1 eV: one down by 0.4 eV (53%), and four up by 8 to 14%. Another learned potential led DFT to a barrier over 0.1 eV lower in 2 of 27 (by 4 to 5%), and to such a deeper minimum in 1 of 28 (by 7% of its binding). Cells about twice as large moved 10 barriers by 0.05 eV on average (1.5% of their mean, but 45% of the smallest), and their binding energies by up to 7%, though the cases that depend most on the k-mesh weren't among them. In 4 cases VASP, on the same structures, differed by up to 0.02 eV in the barrier (at most 8%) and up to 0.13 eV in the binding energy (29% of that one).", "definitions": "A minimum counts if the guest has pulled none of the sheet's atoms from its place, or else only where no other was found. A landing is the lowest such one that an atom dropped from that side relaxed into, which can lie within the sheet, or at which the proposed paths stopped at over 1.9 Å from the middle on that side, if the way from there has the same top. A barrier is the path's top over that landing, so it leaves out the energy to get away again afterwards. The binding energy is the free atom's and the empty sheet's, less that of the deepest minimum that counts, which needn't lie on the path. A height is over the sheet's middle plane, as that lies about the atom. The solid metal is fcc Al.", "empty_sheet": {"cell": "Ti16S32", "unstrained_lattice_constant_A": 3.411, "faces_are_alike": true, "widest_straight_channel_radius_to_the_nuclei_A": 1.14, "cell_moment_muB": {"r²SCAN+rVV10": 0.0, "HSE06+rVV10": 0.0, "rev-vdW-DF2": 0.0, "RPBE": 0.0}, "work_function_of_the_upper_face_eV": 5.98}, "free_atom_moment_muB": {"r²SCAN+rVV10": 1.0, "HSE06+rVV10": 1.0, "rev-vdW-DF2": 1.0, "RPBE": 1.0}, "outcome": "In r²SCAN+rVV10 the cell's moment is 0 μB at the upper landing and 3 at the top, so the barrier assumes that the spin changes freely on the way.", "energies": {"barrier_from_above_eV": {"r²SCAN+rVV10": 2.18, "HSE06+rVV10": 1.75, "rev-vdW-DF2": 2.03, "RPBE": 1.86}, "binding_energy_eV": {"r²SCAN+rVV10": 3.54, "HSE06+rVV10": 3.33, "rev-vdW-DF2": 3.26, "RPBE": 2.95}, "top_over_the_free_atom_eV": {"r²SCAN+rVV10": -1.34, "HSE06+rVV10": -1.3, "rev-vdW-DF2": -1.26, "RPBE": -1.05}, "top_over_the_deepest_minimum_eV": {"r²SCAN+rVV10": 2.2, "HSE06+rVV10": 2.03, "rev-vdW-DF2": 2.0, "RPBE": 1.9}, "deepest_minimum_over_the_solid_metal_eV": {"r²SCAN+rVV10": 0.2}, "top_over_the_solid_metal_eV": {"r²SCAN+rVV10": 2.39}}, "agreement": {"barrier_from_above": "The 4 functionals span 0.43 eV (20% of r²SCAN+rVV10's value), and agree on the sign.", "binding_energy": "The 4 functionals span 0.59 eV (17% of r²SCAN+rVV10's value), and agree on the sign.", "top_over_the_free_atom": "The 4 functionals span 0.29 eV (22% of r²SCAN+rVV10's value), and agree on the sign."}, "rates": {"about": "log₁₀ of the passages a second of an atom at the upper landing, by Arrhenius's law with an assumed, and not calculated, attempt frequency of 10¹³ per second. It leaves out getting away on the far side, and the atom's leaving by easier ways.", "at_100_C": {"r²SCAN+rVV10": -16.4, "HSE06+rVV10": -10.6, "rev-vdW-DF2": -14.4, "RPBE": -12.1, "spread_in_decades": 5.8}, "at_400_C": {"r²SCAN+rVV10": -3.3, "HSE06+rVV10": -0.1, "rev-vdW-DF2": -2.2, "RPBE": -0.9, "spread_in_decades": 3.2}}, "landing_from_above": {"height_A": 2.53, "nearest_neighbours_A": {"S": [2.26, 2.26, 2.26]}, "guest_hirshfeld_moment_muB": 0.55, "guest_bader_charge_e": 1.76, "largest_move_of_a_sheet_atom_A": 0.14, "cell_moment_muB": {"r²SCAN+rVV10": 0.01, "HSE06+rVV10": 2.0, "rev-vdW-DF2": 0.24, "RPBE": 0.14}, "about_the_moments": "On the finer k-mesh r²SCAN+rVV10 gives the cell 0.42 μB, so these moments, and the splitting of any levels, come partly from the coarser one.", "work_function_of_the_upper_face_eV": 5.31}, "deepest_minimum": {"height_A": 1.17, "nearest_neighbours_A": {"S": [2.15, 2.15, 2.15, 2.4], "Ti": [2.77, 2.78, 2.78]}, "guest_hirshfeld_moment_muB": 0.01, "guest_bader_charge_e": 2.35, "largest_move_of_a_sheet_atom_A": 0.44, "cell_moment_muB": {"r²SCAN+rVV10": 2.96, "HSE06+rVV10": 3.0, "rev-vdW-DF2": 1.98, "RPBE": 2.2}, "work_function_of_the_upper_face_eV": 5.57}, "top_of_the_path": {"height_A": 0.16, "nearest_neighbours_A": {"S": [2.13, 2.26, 2.4], "Ti": [2.42, 2.71, 2.94]}, "guest_hirshfeld_moment_muB": 0.04, "guest_bader_charge_e": 2.27, "sheet_bonds_opened": ["S–Ti from 2.45 to 3.50 Å", "S–Ti from 2.45 to 4.32 Å"], "largest_move_of_a_sheet_atom_A": 1.24, "cell_moment_muB": {"r²SCAN+rVV10": 2.95, "HSE06+rVV10": 3.0, "rev-vdW-DF2": 0.25, "RPBE": 0.16}, "work_function_of_the_upper_face_eV": 5.63, "energy_of_bending_the_sheet_alone_eV": 4.71}, "path": {"about": "From above to below, in r²SCAN+rVV10, without the finer mesh. Energies count from the landing from above, and the images' include the smearing's entropy.", "steps": [{"minimum_eV": 0.0, "height_A": 2.53, "nearest_neighbours_A": {"S": [2.26, 2.26, 2.26]}}, {"hop": "climbed", "top_eV": 0.09, "images_height_A": [2.53, 2.17, 1.87, 1.48, 1.17], "images_eV": [0.0, 0.1, 0.04, 0.03, -0.03], "images_cell_moment_muB": [0.0, 2.0, 2.1, 2.9, 3.0]}, {"minimum_eV": -0.04, "height_A": 1.17, "nearest_neighbours_A": {"S": [2.15, 2.15, 2.15, 2.4], "Ti": [2.77, 2.78, 2.78]}}, {"hop": "climbed", "top_eV": 2.18, "images_height_A": [1.17, 1.18, 1.33, 1.35, 1.05, 0.16, -0.97, -1.15, -1.17], "images_eV": [-0.03, 0.31, 0.21, 0.48, 1.35, 2.18, 0.62, 0.1, -0.03], "images_cell_moment_muB": [3.0, 3.0, 3.0, 2.9, 0.1, 3.0, 2.8, 2.9, 3.0], "its_dips_relaxed": [{"minimum_eV": 0.1, "height_A": 1.38, "nearest_neighbours_A": {"S": [2.18, 2.18, 2.31, 2.36], "Ti": [2.82]}}]}, {"minimum_eV": -0.04, "height_A": -1.17, "nearest_neighbours_A": {"S": [2.15, 2.15, 2.15, 2.4], "Ti": [2.77, 2.78, 2.78]}}, {"hop": "a copy of another by symmetry", "top_eV": 0.09, "images_height_A": [-1.17, -1.48, -1.87, -2.17, -2.53], "images_eV": [-0.03, 0.03, 0.04, 0.1, 0.0], "images_cell_moment_muB": [3.0, 2.9, 2.1, 2.0, 0.0]}, {"minimum_eV": 0.0, "height_A": -2.53, "nearest_neighbours_A": {"S": [2.26, 2.26, 2.26]}}]}, "structures": {"about": "Cartesian positions in Å, from r²SCAN+rVV10, of the guest and of 24 of the sheet's atoms about its way.", "cell": [[13.645, 0.0, 0.0], [-6.822, 11.817, 0.0], [0.0, 0.0, 17.0]], "empty": ["Ti -0.84 1.50 0.00", "S 0.86 0.50 1.41", "S -0.86 -0.50 -1.41", "S -0.86 3.44 1.41", "S -2.55 2.47 -1.41", "Ti 2.57 -4.41 0.00", "Ti 0.84 -1.50 0.00", "S 2.55 -2.47 1.41", "S 0.86 -3.44 -1.41", "Ti 2.54 1.45 0.00", "S 4.26 0.49 1.41", "S 2.56 -0.49 -1.41", "Ti 0.87 4.46 0.00", "S 2.56 3.45 1.41", "S 0.85 2.45 -1.41", "Ti 4.28 -1.45 0.00", "S 4.27 2.47 -1.41", "Ti -4.28 1.45 0.00", "S -2.56 0.49 1.41", "S -4.26 -0.49 -1.41", "Ti -0.87 -4.46 0.00", "Ti -2.54 -1.45 0.00", "S -0.85 -2.45 1.41", "S -2.56 -3.45 -1.41"], "landing_from_above": ["Al -0.85 -0.49 2.54", "Ti -0.85 1.55 -0.08", "S 0.87 0.51 1.46", "S -0.85 -0.50 -1.37", "S -0.85 3.45 1.40", "S -2.58 2.46 -1.40", "Ti 2.58 -4.45 -0.01", "Ti 0.92 -1.51 -0.07", "S 2.56 -2.46 1.40", "S 0.85 -3.46 -1.41", "Ti 2.65 1.53 -0.02", "S 4.26 0.49 1.43", "S 2.57 -0.48 -1.41", "Ti 0.85 4.45 -0.01", "S 2.56 3.45 1.42", "S 0.87 2.46 -1.41", "Ti 4.29 -1.48 -0.01", "S 4.28 2.47 -1.41", "Ti -4.37 1.54 -0.01", "S -2.57 0.50 1.46", "S -4.28 -0.48 -1.40", "Ti -0.85 -4.54 -0.02", "Ti -2.62 -1.51 -0.08", "S -0.86 -2.48 1.46", "S -2.54 -3.46 -1.41"], "deepest_minimum": ["Al -0.85 -0.50 1.44", "Ti -0.86 1.82 -0.10", "S 1.01 0.58 1.61", "S -0.85 -0.50 -0.96", "S -0.85 3.53 1.43", "S -2.60 2.48 -1.44", "Ti 2.62 -4.50 -0.02", "Ti 1.16 -1.66 -0.08", "S 2.64 -2.51 1.44", "S 0.85 -3.49 -1.43", "Ti 2.66 1.53 0.01", "S 4.30 0.49 1.40", "S 2.59 -0.47 -1.42", "Ti 0.88 4.51 -0.03", "S 2.57 3.48 1.40", "S 0.89 2.48 -1.42", "Ti 4.35 -1.50 -0.03", "S 4.27 2.47 -1.43", "Ti -4.37 1.54 -0.01", "S -2.71 0.57 1.59", "S -4.30 -0.47 -1.44", "Ti -0.85 -4.54 0.01", "Ti -2.87 -1.63 -0.10", "S -0.84 -2.64 1.61", "S -2.55 -3.49 -1.42"], "top_of_the_path": ["Al 0.49 -0.17 0.16", "Ti -1.04 2.02 0.65", "S 0.78 0.89 1.98", "S -0.77 -0.60 -1.66", "S -0.93 3.88 1.83", "S -2.45 2.47 -1.17", "Ti 2.66 -4.67 -0.19", "Ti 1.02 -2.24 -0.98", "S 2.39 -2.58 0.99", "S 0.86 -4.14 -2.03", "Ti 2.67 1.80 0.47", "S 4.27 0.41 1.52", "S 2.43 -0.33 -1.24", "Ti 0.87 4.64 0.17", "S 2.61 3.70 1.70", "S 0.73 2.43 -0.92", "Ti 4.28 -1.54 -0.03", "S 4.16 2.45 -1.20", "Ti -4.25 1.46 0.07", "S -2.57 0.36 1.43", "S -4.27 -0.42 -1.48", "Ti -0.87 -4.61 -0.24", "Ti -2.59 -1.53 -0.24", "S -0.56 -2.38 0.89", "S -2.62 -3.51 -1.59"]}, "run_times": ["relaxation with r²SCAN+rVV10 in our DFT code (3 atoms): 6 s on 8 vCPUs (AMD EPYC).", "starting structures, relaxed by the learned potential PET-MAD-S 1.6 (48 atoms): 31 s on 4 vCPUs (AMD EPYC).", "r²SCAN+rVV10 relaxations in our DFT code, with searches for lower electronic states, 11 runs (48 to 49 atoms): 81 to 430 s each on 16 vCPUs (AMD EPYC).", "a search for resting places and paths, by the learned potential PET-MAD-S 1.6 (49 atoms): 714 s on 8 vCPUs (AMD EPYC).", "r²SCAN+rVV10 climbing elastic band in our DFT code, with a search for lower electronic states at its top, 3 runs (49 atoms): 829 to 1,169 s each on 16 vCPUs (AMD EPYC).", "single points in our DFT code, with searches for lower electronic states, by r²SCAN+rVV10, rev-vdW-DF2, RPBE, 7 runs (1 to 49 atoms): 324 to 689 s each on 16 vCPUs (AMD EPYC, Intel Xeon 6975P-C).", "HSE06+rVV10 single point in our DFT code, started from r²SCAN+rVV10's, with searches for lower electronic states, 5 runs (1 to 49 atoms): 27 to 63 s each on one H200.", "single points in our DFT code, with searches for lower electronic states, by r²SCAN+rVV10 (48 atoms): 141 s on 16 vCPUs (AMD EPYC).", "r²SCAN+rVV10 relaxation of the solid metal in our DFT code (1 atoms): 15 s on 8 vCPUs (AMD EPYC)."]}